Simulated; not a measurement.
{"subject": "Segregation of F as an interstitial to the coincidence interface of Si-terminated CoSi2(111) with N-terminated wurtzite AlN(000-1)", "series": ["Guests as interstitials at the coincidence interface of Si-terminated CoSi2(111) with N-terminated wurtzite AlN(000-1), in which the guest changes", "F as an interstitial at the interfaces of CoSi2 (fluorite), in which the other material or the faces that meet changes"], "method": "Plane-wave PAW r²SCAN, at a cutoff of 570 eV, with no spin–orbit coupling, zero-point energy or entropy. The periodic cell has 212 sites and one guest for every 1.10 nm² of the interface, 11.3 Å from its images. Its size is fixed, and its second interface, whose atoms are held, is 12.4 Å away across the CoSi2. The learned potential PET-MAD proposed forms at the interface from 66 starts. r²SCAN relaxed 6 of those forms, mostly the likeliest to be lowest. The perfect crystal, in a cell of 96 sites, was searched likewise. The potential also started the guest on the host's sites, with that atom pushed into a hole or onto the face, and in further holes. Forms that DFT found lower from those are included. Throughout, the perfect crystal included, the guest is an added atom. It may prefer another sort of site, which isn't compared here. A guest beside a vacancy wasn't tried, and a large one may lie lower there. Nor was it tried on the sites of the AlN or inside that, where it may lie lower. Relaxations ran to 0.015 eV/Å, looser than the program's default, on 4 k-points with a Gaussian smearing of 0.25 eV. Each energy is a single point on 25 k-points, at a smearing of 0.15 eV, with a search for lower electronic states, extrapolated to no smearing. In those the program solves a few k-points and interpolates to the rest, which isn't its default, and the search's trials take a coarser mesh. The other cells' meshes are about as dense. The other methods are such single points on r²SCAN's lowest structures, scaled to their own volume of CoSi2: PBEsol (510 eV, lengths × 0.9993) and RPBE (510 eV, lengths × 1.0144). Neighbours are an element's atoms up to 1.25 times as far as its nearest. A segregation energy is a form's energy less that of the guest's lowest form in the perfect crystal, so a negative one means that the interface binds it. The perfect crystal's lowest form was also relaxed in r²SCAN in a cell of 324 sites. That changes its lowest energy by -0.10 eV in r²SCAN, and the segregation energies count from there. PBEsol and RPBE take r²SCAN's change. Whether the guest would dissolve or precipitate isn't tested.", "known_errors": "In our tests on 6 cases at interfaces, twice the area moved the lowest segregation energy by 0.04 eV on average (8% of the mean size, and at most 0.11 eV), and the change in the work of separation by 0.07 eV on average (8% of the mean size, and at most 0.18 eV). Harder searches on other potentials found a form over 0.05 eV lower, in the bulk or at the interface, in none of 20 random cases, and on the faces in 4 of 20. None of those tests had a compound wire or SiO2. An added guest in a conducting compound has many forms. ", "lab_check": "Too few measurements could be compared to pass or fail our segregation energies at interfaces. Against the only one, a loosely measured enthalpy at Al's interface with Al₂O₃, r²SCAN bound the guest too weakly, by 57% of the measured size.", "clean_interface": {"method": "r²SCAN", "surface_cells_of_wire_and_partner": [9, 13], "angle_between_their_shortest_lattice_vectors_deg": 13.9, "wire_strain_percent": 0, "partner_principal_strains_percent": [0.7, 0.7], "wire_thickness_A": 12.4, "partner_thickness_A": 10.2, "wire_atoms_in_a_full_layer": 27, "wire_atoms_added_at_the_interface": 0, "wires_outer_layers": [{"atoms": 27, "spacing_from_the_partners_first_layer_A": 2.49}], "pairs_across_the_interface": {"Co-Al": {"shortest_A": 2.85, "within_2.96_A": {"pairs_per_nm2": 0.9, "mean_A": 2.85}}, "Co-N": {"shortest_A": 2.1, "within_2.36_A": {"pairs_per_nm2": 2.7, "mean_A": 2.16}}, "Si-Al": {"shortest_A": 2.71, "within_2.78_A": {"pairs_per_nm2": 5.4, "mean_A": 2.74}}, "Si-N": {"shortest_A": 1.81, "within_2.18_A": {"pairs_per_nm2": 9.1, "mean_A": 1.85}}}, "a_layer_of_the_wire": "It has 3 planes, over which its values are means. The outermost plane is 1.77 Å from the partner's first layer.", "work_of_separation_J_m2": 3.28, "work_of_adhesion_against_a_perfect_face_J_m2": 3.28, "work_of_parting_one_layer_within_the_wire_J_m2": 2.78, "found_by": "learned potentials' searches over translations and the number of the wire's formula units, with the lowest forms relaxed in r²SCAN. The orientation and termination were chosen, and the interface was kept sharp."}, "in_the_perfect_crystal": [{"form": "near a site of Co, whose atom it has pushed into a hole", "r²SCAN": {"site_without_the_guest": {"neighbours": "8 Si at a mean 2.30 Å", "Voronoi_volume_A3": 10.6}, "guest_to_the_pushed_atom_A": 3.18, "guest_off_that_site_A": 0.95, "guest_to_neighbours_A": {"Si": [1.85, 1.86]}, "guest_Voronoi_volume_A3": 13.8, "largest_move_of_the_host_but_for_the_pushed_atom_A": 0.26, "guest_Bader_charge_e": -0.99}}, {"form": "interstitial", "r²SCAN": {"nearest_site_of_the_clean_cell_A": 1.36, "guest_to_neighbours_A": {"Si": [1.79, 1.79], "Co": [1.9]}, "guest_Voronoi_volume_A3": 11.8, "largest_move_of_the_host_A": 0.53, "guest_Bader_charge_e": -0.97, "above_the_lowest_eV": 1.11}}], "at_the_interface": [{"form": "interstitial, 0.5 Å from the plane", "such_places_per_nm2": 0.91, "r²SCAN": {"nearest_site_of_the_clean_cell_A": 1.44, "guest_to_neighbours_A": {"Si": [1.7], "Al": [2.13], "Co": [2.15]}, "guest_Voronoi_volume_A3": 12.4, "largest_move_of_the_host_A": 0.72, "guest_Bader_charge_e": -0.94, "segregation_energy_eV": -1.85}}, {"form": "interstitial, 0.9 Å from the plane", "such_places_per_nm2": 0.91, "r²SCAN": {"nearest_site_of_the_clean_cell_A": 1.43, "guest_to_neighbours_A": {"Si": [1.74], "Co": [2.02], "Al": [2.36]}, "guest_Voronoi_volume_A3": 12.0, "largest_move_of_the_host_A": 0.81, "guest_Bader_charge_e": -0.93, "segregation_energy_eV": -1.71}}, {"form": "interstitial, 1.1 Å from the plane", "such_places_per_nm2": 0.91, "r²SCAN": {"nearest_site_of_the_clean_cell_A": 0.99, "guest_to_neighbours_A": {"Si": [1.65], "Co": [2.03]}, "guest_Voronoi_volume_A3": 13.5, "largest_move_of_the_host_A": 1.09, "guest_Bader_charge_e": -0.93, "segregation_energy_eV": -1.65}}, {"form": "interstitial, 2.6 Å from the plane", "such_places_per_nm2": 0.91, "r²SCAN": {"nearest_site_of_the_clean_cell_A": 1.08, "guest_to_neighbours_A": {"Si": [1.68], "Co": [1.98]}, "guest_Voronoi_volume_A3": 13.5, "largest_move_of_the_host_A": 0.65, "guest_Bader_charge_e": -0.91, "segregation_energy_eV": -1.2}}, {"form": "interstitial, 3.1 Å from the plane", "such_places_per_nm2": 0.91, "r²SCAN": {"nearest_site_of_the_clean_cell_A": 1.23, "guest_to_neighbours_A": {"Si": [1.65], "Co": [1.99]}, "guest_Voronoi_volume_A3": 13.4, "largest_move_of_the_host_A": 0.49, "guest_Bader_charge_e": -0.92, "segregation_energy_eV": -1.17}}, {"form": "interstitial, 3.0 Å from the plane", "such_places_per_nm2": 0.91, "r²SCAN": {"nearest_site_of_the_clean_cell_A": 1.43, "guest_to_neighbours_A": {"Si": [1.68], "Co": [1.99]}, "guest_Voronoi_volume_A3": 13.7, "largest_move_of_the_host_A": 1.56, "guest_Bader_charge_e": -0.92, "segregation_energy_eV": -1.09}}], "lowest_form": {"segregation_energy_eV": {"r²SCAN": -1.85, "PBEsol": -1.54, "RPBE": -1.72}, "agreement": "The methods agree on the sign. In r²SCAN, PBEsol and RPBE the interface binds the guest. They span 0.31 eV, or 17% of the largest."}, "cohesion": {"method": "The cell is parted between its two materials by 13 Å of vacuum, with a dipole correction, and relaxed. The change in the work of separation is the guest's energy on the faces less that in its lowest form at the interface (Rice and Wang's measure), so a positive one strengthens it and a negative one embrittles it. This is ideal brittle parting, with no plasticity, and it matters only as far as the guest gathers there. r²SCAN relaxed 4 forms on the faces, all but one from the potential. The two materials stay joined at the cell's second interface.", "lab_check": "This sort missed its lab check, of the sign of a guest's effect on adhesion. With the guest in the lowest form that counted on either face, r²SCAN (in some cases r²SCAN+rVV10) had the right sign in 12 of 13 cases where it lowers a measured adhesion, and in 6 of 11 where it raises one (3 of 11 before we found values on oxides' faces unsound, and stopped counting them). With the guest kept on the wire's face those were 9 of 13 and 9 of 11. Most of the measurements are loose, and a bare face can be far more reactive than a real one.", "doubts": ["Some of these results are doubtful; see the notes after them."], "with_the_guest_on_the_face_of_the_wire": {"form": "added, 1.6 Å beyond the outermost plane of the face of CoSi2", "r²SCAN": {"guest_to_neighbours_A": {"Si": [1.61]}, "largest_move_of_the_host_A": 0.14, "guest_Bader_charge_e": -0.88, "change_in_work_function_eV": 0.15, "segregation_energy_eV": -3.21}, "change_in_work_of_separation_eV_per_guest": {"r²SCAN": -1.36, "PBEsol": -1.58, "RPBE": -1.53}, "at_this_coverage": {"r²SCAN": {"J_m2": -0.2, "percent_of_the_clean_work": -6.0}}, "agreement": "The methods agree on the sign. In r²SCAN, PBEsol and RPBE it lowers the work of this parting, which may not be the easiest. They span 0.22 eV, or 14% of the largest."}, "with_the_guest_on_the_face_of_the_other_material": {"form": "added, on an atom of Al that has come out through the N layer of the face of AlN", "r²SCAN": {"guest_to_neighbours_A": {"Al": [1.67]}, "largest_move_of_the_host_A": 1.0, "guest_Bader_charge_e": -0.88, "change_in_work_function_eV": 0.55, "segregation_energy_eV": -1.83}, "change_in_work_of_separation_eV_per_guest": {"r²SCAN": 0.03, "PBEsol": -0.02, "RPBE": -0.26}, "at_this_coverage": {"r²SCAN": {"J_m2": 0.0, "percent_of_the_clean_work": 0.1}}, "agreement": "In RPBE it lowers the work of this parting, which may not be the easiest. In r²SCAN and PBEsol the value is within 0.05 eV of zero. They span 0.29 eV, or 112% of the largest."}, "notes_on_the_results": {"doubts": ["A form on the faces that relaxed about 0.9 eV lower isn't counted, since in it the guest has sunk into the other material, or displaced one of its atoms.", "A form on the AlN that relaxed about 2.3 eV lower than the one given there isn't counted, since in it the guest has sunk into the other material, or displaced one of its atoms.", "In r²SCAN, PBEsol and RPBE, on the faces, the cell without the guest is magnetic, and the guest can change its moments.", "The clean CoSi2 parts more easily within itself, so this isn't where the joint would break, and its own atoms may also gain by staying on the other face."]}}, "structure": {"about": "The lowest form at the interface, relaxed in r²SCAN, in Å, from the guest outwards. The interface is normal to z.", "cell": [[11.276, 0.0, 0.0], [-5.638, 9.765, 0.0], [-1.147, 0.171, 22.609]], "atoms": "F 0.00 0.00 0.00; Si 1.45 -0.82 -0.32; Al -0.06 -0.70 2.01; Co -1.26 1.18 -1.28; N -0.41 1.08 2.08; N 1.71 -1.13 1.42; Si -1.11 -0.95 -2.19; N -1.26 -2.11 1.32; Si -1.12 -2.71 -0.43; Si 0.78 2.06 -2.00; Co 1.04 -2.65 -1.43; Co 2.70 0.65 -1.56; Si -3.21 0.10 -0.59; Al 0.85 2.38 2.08; Al -2.14 1.51 2.01; Si 2.49 2.46 -0.28; N 2.60 1.92 1.43; Al 3.01 0.13 1.94; N -3.40 0.20 1.25; Si -1.81 3.18 -0.33; Si 2.85 -1.50 -2.12; Al -3.03 -1.58 1.82; Si -1.07 1.31 -3.55; Co -2.93 -2.14 -1.56; N -0.01 -0.83 3.90; Al 2.06 -2.91 2.03; Si 0.81 -1.92 -3.59; Co 0.74 4.05 -0.71; N -2.44 3.28 1.38; N 0.44 4.07 1.39; Al -0.43 1.05 4.18; Si -3.13 2.19 -2.07; Al -0.89 -3.80 2.10; Si 0.54 -4.44 -0.25; Co -1.00 -0.84 -4.40; N 0.84 -4.25 1.53; Si 3.11 -3.40 -0.47; Si 4.61 -0.33 -0.62; N 0.95 2.39 3.96; Si 2.68 1.39 -3.68; N -2.30 1.56 3.90; N 3.03 0.06 3.83; N 4.72 -0.41 1.23; Al 1.72 -1.20 4.46; Co 0.82 2.42 -4.27; N -3.04 -1.50 3.75; Al -1.32 -2.00 4.47; Co 2.70 -0.78 -4.23; Si -2.91 -1.83 -3.74; Al -1.24 4.61 1.97; Si 0.83 0.28 -5.13; Si 4.30 2.31 -1.86; N 3.70 -3.45 1.30; N 2.15 -2.95 3.89; Si -4.80 -1.06 -2.12; Co -5.07 1.08 -1.56; Al 2.64 1.81 4.47; N -0.88 -3.74 3.95; Al -5.15 0.76 1.83; Si 0.85 4.41 -3.25; Co 4.78 -2.45 -1.60; Al -3.50 0.24 4.39; Co -3.38 4.40 -1.37; Co -2.88 2.43 -4.35; Co 0.81 -4.15 -3.91; Al 5.09 -2.21 1.83; Si -2.87 0.27 -5.16; Si -1.03 -3.11 -4.93; Al -4.19 3.80 2.03; Si -5.24 2.95 -0.38; Al 0.46 4.09 4.47; N -1.29 4.58 3.85; Al -2.59 3.30 4.46; N -5.47 2.57 1.39; Si -4.75 1.33 -3.77; Al 0.86 -4.22 4.48; Si -1.01 3.52 -5.05; Si 4.65 -1.88 -3.76; N -0.43 1.04 6.21; Co -2.95 -4.09 -3.93; Si 2.72 -3.05 -4.93; Si -2.88 4.53 -3.54; N -5.22 0.75 3.74; Al 4.76 -0.47 4.39; Co -4.79 -0.79 -4.43; Si 2.73 3.57 -4.95; N 1.74 -1.20 6.35; N 5.17 -2.22 3.75; Si -1.02 -0.81 -6.64; N -1.31 -1.98 6.35; Si 4.58 -4.68 -1.78; Al 3.89 -3.45 4.43; Si 4.57 0.31 -5.07; Al -0.02 -0.68 6.87; N -4.31 3.80 3.88; Si 0.85 2.44 -6.55; N 2.62 1.79 6.36; Si 2.72 -0.80 -6.55; N -3.48 0.24 6.27; Al -2.16 1.51 6.77; Al 0.85 2.29 6.85; Si 6.58 -3.08 -0.48; Co 4.69 -4.12 -4.02; Co 0.85 0.28 -7.41; N 6.83 -2.80 1.29; Al 3.05 0.04 6.90; N 0.42 4.08 6.35; Al -5.59 2.51 4.43; N -2.61 3.30 6.32; Si 0.84 -4.09 -6.37; Si -2.89 2.44 -6.61; Al -3.04 -1.48 6.90; N 0.86 -4.24 6.37; Si -4.81 3.54 -4.98; Al 2.15 -2.96 6.91; Co -1.03 -3.03 -7.21; N 4.78 -0.48 6.29; Al -0.88 -3.73 6.95; Co -2.88 0.28 -7.44; N -4.34 -2.73 6.29; Si -2.90 -4.09 -6.41; Al -7.28 3.08 2.00; N 3.89 -3.46 6.32; Co -6.67 2.48 -4.12; Si -4.76 -0.81 -6.67; Co -1.02 3.52 -7.38; Co 2.72 -3.02 -7.20; Si 0.85 -1.94 -8.04; Si -1.01 1.37 -8.14; Al -1.32 4.54 6.90; Co -7.26 4.27 -0.51; Co 2.75 3.54 -7.25; Al 6.93 -2.72 4.38; Co 4.61 0.29 -7.32; Al -5.18 0.76 6.89; Si 2.75 1.37 -8.09; Si -6.72 4.56 -3.12; Si 6.51 -3.06 -5.00; Si -2.90 -1.94 -8.07; N -7.31 3.02 3.88; N 0.00 -0.66 8.79; N -5.63 2.51 6.32; Al 7.41 -4.54 1.93; Al 5.21 -2.23 6.88; Si 4.63 -4.10 -6.46; Al -4.34 3.76 6.91; N -2.18 1.52 8.65; N 0.84 2.32 8.79; N -7.76 4.76 1.47; N 3.06 0.05 8.78; Si 0.88 4.60 -8.09; Co -4.79 3.54 -7.26; N -3.00 -1.48 8.79; Si 4.61 -1.92 -7.99; Si 8.18 -4.40 -1.68; Al -0.50 1.09 9.37; N 7.39 -4.45 3.84; Si -4.79 1.38 -8.10; N 2.14 -2.96 8.79; Al 1.74 -1.19 9.35; Si -6.66 2.46 -6.48; N -0.86 -3.73 8.86; Si 0.84 0.26 -9.65; Al -1.24 -1.94 9.46; Si -2.91 4.62 -8.06; Al 2.54 1.77 9.43; N -1.36 4.51 8.78; Al -3.39 0.29 9.37; Si -1.05 -3.01 -9.48; Si -2.89 0.30 -9.66; Al -7.81 4.77 4.47; N -5.15 0.73 8.77; Co 6.51 -3.03 -7.26; Al -2.62 3.20 9.36; Al 0.36 4.09 9.46; Si -0.99 3.52 -9.64; Si 2.72 -2.98 -9.49; Al 0.91 -4.27 9.44; N 5.21 -2.26 8.78; N -4.36 3.74 8.80; Al 4.79 -0.49 9.35; Si 2.77 3.52 -9.52; Al -7.36 3.03 6.95; Co 0.79 -1.95 -10.39; Si 4.64 0.29 -9.56; Al 3.88 -3.49 9.34; Al -4.33 -2.68 9.44; Co 2.76 1.36 -10.43; Co -2.91 -1.92 -10.40; Co -1.02 1.36 -10.85; Si -1.03 -0.86 -10.96; Al 7.37 -4.47 6.94; N -7.81 4.77 6.36; Si 2.74 -0.85 -10.85; Si -4.77 3.56 -9.52; Si 0.91 2.44 -10.98; Al -5.65 2.44 9.46; Co 4.62 -1.91 -10.25; Si -6.66 4.60 -8.06; Co 0.93 4.57 -10.46; Co -4.77 1.44 -10.46; Si -2.92 2.49 -10.97; Si 0.85 -4.09 -10.88; Co -2.90 4.63 -10.41; N -7.38 3.02 8.85; Si 6.51 -3.02 -9.53; Si 4.61 2.47 -10.90; N 7.36 -4.47 8.84; Si 4.64 -4.05 -10.86; Si 6.48 -0.81 -10.86; Co -6.65 4.61 -10.42; Al -7.81 4.78 9.56; Si 8.41 -4.07 -10.89"}, "run_times": ["relaxations with the learned potential PET-MAD, which propose the guest's sites, 4 runs (96 to 212 atoms): 121 to 1,504 s each on 16 vCPUs (AMD EPYC, Intel Xeon).", "r²SCAN relaxation, 20 runs (96 to 213 atoms): 46 to 1,563 s each on 8 vCPUs (AMD EPYC, Intel Xeon).", "r²SCAN single point, with a search for lower electronic states, in the DFT code, 5 runs (96 to 97 atoms): 453 to 633 s each on 8 vCPUs (AMD EPYC, Intel Xeon).", "PBEsol stresses of the perfect crystal, for its lattice, in the DFT code (3 atoms): 6 s on 16 vCPUs (AMD EPYC).", "PBEsol single point, with a search for lower electronic states, in the DFT code, 2 runs (96 to 97 atoms): 263 to 292 s each on 8 vCPUs (AMD EPYC).", "RPBE stresses of the perfect crystal, for its lattice, in the DFT code (3 atoms): 6 s on 16 vCPUs (AMD EPYC).", "RPBE single point, with a search for lower electronic states, in the DFT code, 2 runs (96 to 97 atoms): 343 to 434 s each on 8 vCPUs (AMD EPYC).", "r²SCAN single point, with a search for lower electronic states, in the DFT code (212 atoms): 1,272 s on 16 vCPUs (Intel Xeon).", "r²SCAN single point, with a search for lower electronic states, in the DFT code, 11 runs (212 to 325 atoms): 51 to 156 s each on one H100.", "PBEsol single point, with a search for lower electronic states, in the DFT code, 5 runs (212 to 213 atoms): 31 to 101 s each on one H100.", "RPBE single point, with a search for lower electronic states, in the DFT code, 5 runs (212 to 213 atoms): 30 to 113 s each on one H100.", "r²SCAN relaxation, 9 runs (212 to 325 atoms): 18 to 100 s each on one H100."]}